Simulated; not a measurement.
{"formula": "Y3CoSn3", "space_group": "C2/m", "property": "orbital make-up of the electronic states", "method": {"name": "r²SCAN, with Löwdin's projections of the states", "program": "our DFT code", "known_error": "In our tests on 61 crystals, our DFT code and VASP agreed within 0.05 eV on a centre and 1 point on a share nine times in ten, but another choice of orbitals often changes a share by 10 to 60% of itself, and typically moves a centre by 0.1 eV, or by 0.3 for an early metal's d and 0.7 for a metal's p."}, "notes": ["Our DFT code projects the states on free atoms' orbitals, made orthogonal by Löwdin's method, and our own script averages over energy, so counts and shares are approximate.", "A shell's centre is the mean energy of the middle 80% of its filled states, over all its element's atoms, and its marks are the means around their 10% and 90% points. Its count includes its share of the bonds, so a formally empty shell has one too.", "Energies are from the Fermi level, and states are counted down to −12 eV, or −17 for Y 4d, Sn 5s and Sn 5p. A shell may have gaps between its marks, so its centre is a mean and needn't be a level. Weight in a distant band can pull a mark far out, and the centre too.", "Densities of states are of both spins, and are converged to about 5%, except beside narrow peaks and in dips. Those at the Fermi level are averaged over about 0.1 eV, so beside a steep edge they take in its tail.", "The rest of the states lies in shells that aren't named, such as most elements' outer s, or in no orbital, as between the atoms. Most metals' empty p shells aren't projected on, so their neighbours' counts and shares take in part of that weight.", "The d shell of Y is wide enough to take in part of the neighbours' states, so its weight in the filled states and at the Fermi level can be too high.", "These states are calculated without spin–orbit coupling, which would split Sn 5p.", "The remaining notes are on the crystal's structure and ground state.", "r²SCAN puts the magnetic metals Cr, Fe and Co too low in energy beside many of their compounds, so one that has been made can seem unstable, most of all where that element is among its competing phases.", "r²SCAN can give a metal moments that are too large, or that the real one lacks, and can choose the wrong order."], "values": {"filled_shells": {"Y 4d": {"electrons_per_atom": 2.1, "centre_eV": -1.91, "lower_mark_eV": -6.2, "upper_mark_eV": -0.3}, "Co 3d": {"electrons_per_atom": 7.8, "centre_eV": -2.02, "lower_mark_eV": -3.3, "upper_mark_eV": -0.7}, "Sn 5s": {"electrons_per_atom": 1.4, "centre_eV": -7.71, "lower_mark_eV": -9.2, "upper_mark_eV": -4.5}, "Sn 5p": {"electrons_per_atom": 3.0, "centre_eV": -2.51, "lower_mark_eV": -5.1, "upper_mark_eV": -0.9}}, "states_at_the_fermi_level_per_eV_per_atom": 0.56, "mean_states_per_eV_per_atom_in_ranges_from_the_fermi_level": {"−1.5 to 0 eV": 0.79, "−0.3 to 0 eV": 0.63, "0 to 0.3 eV": 0.5, "0 to 1.5 eV": 0.54}, "shares_at_the_fermi_level_percent": {"Y 4d": 56, "Sn 5p": 20, "Co 3d": 18, "Sn 5s": 1, "the rest": 6}, "states_at_the_fermi_level_per_eV_per_atom_of_its_element": {"Y 4d": 0.73, "Co 3d": 0.69, "Sn 5s": 0.016, "Sn 5p": 0.26}}, "structure": {"cell": {"a": 11.196, "b": 4.376, "c": 14.941, "beta": 108.82}, "sites": [["Y", "4i", 0.0248, 0, 0.3818], ["Y", "4i", 0.0992, 0, 0.9207], ["Y", "4i", 0.2396, 0, 0.2373], ["Co", "4i", 0.2658, 0, 0.6157], ["Sn", "4i", 0.3497, 0, 0.4597], ["Sn", "4i", 0.3726, 0, 0.923], ["Sn", "4i", 0.4761, 0, 0.7648]], "relaxed_in": "r²SCAN", "starting_structure": "a calculated one from the Alexandria database"}, "ground_state": {"method": "r²SCAN", "program": "our DFT code", "energy_above_hull_meV_per_atom": 56, "magnetic_order": "antiferromagnetic"}, "notes_on_the_results": {"notes": ["Within 1.5 eV of the Fermi level the density of states, per eV and atom and averaged over about 0.1 eV, is highest (1.10) at −1.45 eV. Within 1.5 eV of the Fermi level it is lowest (0.45) at +1.15 eV."]}, "run_times": {"this_property": ["Our DFT code, r²SCAN single point with density of states (28 atoms, 96 k-points, 525-point k-mesh for the density of states, spin-polarised): 6.4 min on 16 vCPUs (AMD EPYC)."]}}